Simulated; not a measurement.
{"molecule": "CrO2Cl2", "what": "The cross section and rate for the ionisation of dichlorodioxochromium by electrons, with its polarisability, in the gas", "formula": "Cl2CrO2", "about": "Each species is calculated as one molecule in vacuum, in its lowest form found. Molecules are chosen to fill series, and some have never been made.", "series": ["The ions of MO2Cl2, in the gas", "The ions of CrO2X2, in the gas", "The ions of CrOₙCl2, in the gas", "The ions of CrO2Clₙ, in the gas"], "method": {"structure": "The lowest form found of the neutral, a singlet, from starts that the learned potential OrbMol-v2 proposed. It was relaxed in ωB97X-D3(BJ), in PySCF.", "cross_section": "The binary-encounter-Bethe (BEB) model of Kim and Rudd (Phys. Rev. A 50, 3954), a formula with no fitted constant, on the binding and kinetic energies of Hartree–Fock orbitals from PySCF 2.15.1. Those are in def2-TZVP. The level with the largest share (95%) of the orbital that ωB97X-D3(BJ)'s ion lacks is moved to ωB97M-V's vertical ionisation energy, as is any that lies above that, and the others keep Hartree–Fock's energies, which are often too deep. The rates depend strongly on those levels, so they're rougher than the peak. It's the total over all the ions that a collision gives, but leaves out excitation followed by autoionisation. Orbitals of like energies are listed together. Atoms beyond Ne have that basis uncontracted, and SBKJC core potentials, after Huo and Kim (Chem. Phys. Lett. 319, 576). Ionisation from those cores is left out.", "on_G₀W₀'s_levels": "The same sum, on ωB97X-D3(BJ)'s orbitals in that basis, with their binding energies from PySCF's G₀W₀ (density-fitted, by analytic continuation), and with no level moved. Each estimates a band of the photoelectron spectrum, without spin–orbit coupling, though beyond about 20 eV a real band often breaks up into satellites. Levels that DFT puts deeper than 40 eV only keep DFT's energies, and are marked so. A level's make-up is Löwdin's, in the free atoms' orbitals.", "dipole_and_polarisability": "ωB97M-V without its VV10 term, in PySCF, with all electrons in x2c-TZVPPall and diffuse functions. The polarisability is the electronic part alone, from the dipole in small static fields."}, "checks_against_measurements": ["On 1 measured peak cross section of a transition metal's compound, BEB on Hartree–Fock's levels is off by 0.30 Å² (2.0%), but that is too few to judge. BEB on G₀W₀'s levels is off by 9.7%.", "The rates, and the cross sections away from the peak, aren't checked.", "On 23 measured first photoelectron bands of transition metals' compounds (mostly closed shells), G₀W₀ is off by a mean of 0.25 eV (2.6%) and at most 0.7 eV, which passes the limit of 5% that was set beforehand. Their deeper levels aren't checked.", "On 16 measured polarisabilities (of hydrides, halides, three metallocenes and OsO4), ωB97M-V is off by a mean of 0.31 Å³ (3.6%), which passes the limit of 6% that was set beforehand, as do its trends. It had no case like this one, so this counts as unchecked."], "doubts": ["Some of these results are doubtful; see the notes after them."], "vertical_ionisation_energy_eV": {"ωB97M-V": 12.01, "PBE0-D3(BJ)": 11.82, "r²SCAN-D4": 11.73, "B2GP-PLYP-D3(BJ)": 14.96, "CCSD(T)": 12.32}, "Hartree–Fock_orbitals_[binding_eV,kinetic_eV,electrons]": [[13.0, 28.4, 2, "moved to the ionisation energy"], [13.2, 30.8, 2], [13.6, 32.6, 2], [14.3, 28.4, 2], [15.0, 36.6, 2], [15.3, 59.4, 2], [15.6, 29.9, 2], [17.0, 74.1, 4], [17.4, 70.3, 2], [18.9, 94.6, 2], [19.0, 75.4, 2], [30.4, 16.9, 4], [36.4, 87.5, 4], [69.7, 85.0, 6], [105.1, 46.8, 2], [563.0, 794.7, 4]], "BEB_cross_section_Å²": {"15 eV": 0.522, "20 eV": 2.64, "30 eV": 6.1, "50 eV": 9.34, "70 eV": 10.3, "100 eV": 10.4, "200 eV": 8.79, "500 eV": 5.43, "1000 eV": 3.37}, "its_peak": {"eV": 88, "Å²": 10.5}, "BEB_rate_coefficient_for_Maxwellian_electrons_m³_per_s": {"kT = 2 eV": {"value": 8.1e-17, "with_the_methods'_highest_and_lowest_ionisation_energies": [3.4e-17, 8.7e-17]}, "kT = 3 eV": {"value": 1e-15, "with_the_methods'_highest_and_lowest_ionisation_energies": [5.8e-16, 1e-15]}, "kT = 5 eV": {"value": 9e-15, "with_the_methods'_highest_and_lowest_ionisation_energies": [6.4e-15, 9.2e-15]}, "kT = 10 eV": {"value": 5.8e-14, "with_the_methods'_highest_and_lowest_ionisation_energies": [4.8e-14, 5.9e-14]}}, "on_G₀W₀'s_levels": {"G₀W₀_levels_[binding_eV,kinetic_eV,electrons,make-up]": [[12.2, 30.3, 4, "89% Cl 3p"], [12.3, 44.4, 2, "58% Cl 3p, 42% O 2p"], [13.1, 33.3, 2, "73% Cl 3p, 22% O 2p"], [13.3, 51.0, 2, "63% O 2p, 35% Cl 3p"], [13.7, 38.0, 2, "65% Cl 3p, 31% O 2p"], [14.3, 31.9, 2, "75% Cl 3p"], [14.8, 81.1, 2, "45% O 2p, 33% Cr 3d"], [15.1, 76.2, 2, "40% Cr 3d, 38% O 2p"], [15.4, 77.5, 2, "48% O 2p, 43% Cr 3d"], [15.9, 95.4, 2, "53% O 2p, 34% Cr 3d"], [16.1, 81.8, 2, "56% O 2p, 39% Cr 3d"], [25.7, 17.2, 4, "91% Cl 3s"], [30.0, 89.0, 4, "84% O 2s"], [58.8, 83.5, 6, "97% Cr 3p", "DFT's"], [88.8, 45.9, 2, "96% Cr 3s", "DFT's"], [525.8, 793.9, 4, "100% O 1s", "DFT's"]], "BEB_cross_section_Å²": {"15 eV": 1.0, "20 eV": 3.77, "30 eV": 7.65, "50 eV": 11.2, "70 eV": 12.2, "100 eV": 12.2, "200 eV": 10.2, "500 eV": 6.24, "1000 eV": 3.86}, "its_peak": {"eV": 84, "Å²": 12.3}, "BEB_rate_coefficient_for_Maxwellian_electrons_m³_per_s": {"kT = 2 eV": 1.3e-16, "kT = 3 eV": 1.5e-15, "kT = 5 eV": 1.2e-14, "kT = 10 eV": 7.5e-14}, "agreement": "Its first level, at 12.08 eV, is 1% above ωB97M-V's vertical ionisation energy without its spin–orbit shift. Its peak is 17% above that on Hartree–Fock's levels, and its rate at kT = 3 eV is 52% above theirs."}, "in_ωB97M-V": {"dipole_moment_D": 0.45, "mean_polarisability_Å³": 10.2}, "atoms_in_ωB97X-D3(BJ)_Å": "Cr 0.000 0.000 0.000; O -0.194 -1.096 -1.049; O -1.354 0.649 0.288; Cl 0.749 -0.859 1.771; Cl 1.321 1.456 -0.755", "notes_on_the_results": {"doubts": ["The double hybrid lies 2.95 eV outside the other functionals' range for the vertical ionisation energy. Either side may be wrong, as where one determinant describes a species badly.", "In the reference determinant of CCSD(T), CrO2Cl2⁺ at the neutral's structure is a mixture of spins (⟨S²⟩ is 1.45, against 0.75 for a pure doublet), which makes CCSD(T) and B2GP-PLYP-D3(BJ) less sure."]}, "run_times": ["ωB97X-D3(BJ) relaxations of a neutral species, with its vibrations, and its single points in four functionals and with spin–orbit coupling, and its ions at that structure, its Hartree–Fock orbitals and its dipole in small fields, in PySCF (5 atoms): 659 s on 4 vCPUs (AMD EPYC).", "ωB97X-D3(BJ) single points of a neutral and its cation, with the neutral's Hartree–Fock orbitals and G0W0 levels, in PySCF (5 atoms): 69 s on 4 vCPUs (AMD EPYC)."]}